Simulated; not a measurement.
{"material": "Si/Si₀.₈₇₅Ge₀.₁₂₅ on Si₀.₇₅Ge₀.₂₅(110)", "family": "junctions of silicon, germanium and tin", "design": {"substrate": "Si0.75Ge0.25", "face": "110", "first": "Si", "second": "Si0.875Ge0.125"}, "junction": "Si/Si₀.₈₇₅Ge₀.₁₂₅ on Si₀.₇₅Ge₀.₂₅(110)", "substrate": "Si0.75Ge0.25", "face": "110", "method": "VASP. Each layer is strained to the substrate's lattice and relaxed in r²SCAN+rVV10. Its band edges are HSE06's, plus the shift that spin–orbit coupling gives the valence edge in r²SCAN. A superlattice of the two, relaxed in r²SCAN, lines them up. An alloy's conduction edge is the centre of its lowest unfolded valley. Its valence edge comes from the centre of its cell's three top levels, split again by the standard three-band formula, with its parents' calculated splitting under this strain and the cell's own strength of spin–orbit coupling.", "check_against_measurements": {"summary": "Against 19 measured junctions on (001), the barrier for holes missed by 0.10 eV on average, which passed narrowly. Most were measured by only one laboratory each, 17 have pure silicon as one side, and only three differ in tin, by up to 10%. The four barriers for electrons all join silicon to alloys with at most 35% germanium, so those in germanium-rich or tin alloys are unchecked, as are junctions of germanium with its tin alloys, the (110) face and the gaps.", "properties": {"barrier for holes": {"bar": "met", "least_change_taken_as_resolved": "0.2 eV"}, "barrier for electrons": {"bar": "missed, with only four measured junctions against the six needed, though those were 0.05 eV off on average", "least_change_taken_as_resolved": "0.2 eV"}}}, "limits": "The atoms are at rest and the interfaces abrupt. Each layer is taken as coherent and uniform, whether or not it could be grown so. This method's gaps are mostly too small, by up to about 0.3 eV in cubic III–V compounds, 0.5 in cubic II–VI ones and 0.9 in ZnO, so it can close a narrow gap that is really open. Against the centre of the top levels in cells of 256 atoms, in r²SCAN without spin–orbit coupling, an alloy's valence edge was mostly within 0.04 eV, but up to 0.12 too low in alloys of very unlike anions, whose highest, partly localised level lay up to 0.18 above it. The small cell also mixes the valleys, so the conduction edge can lie 0.3 eV above the cell's lowest level, and is then uncertain by about 0.1.", "definition": "A barrier is the step in energy that a carrier meets in passing from the first layer into the second, as the mean of the superlattice's two interfaces. For electrons it is the second layer's conduction edge less the first's, and for holes the first layer's valence edge less the second's.", "barriers_eV": {"HSE06": {"electrons": 0.066, "holes": -0.056}, "HSE06 with spin–orbit coupling": {"electrons": 0.066, "holes": -0.068}}, "alignment_as_calculated": "of type II, with electrons in the first layer and holes in the second, whose edges lie 0.98 eV apart, though its smaller barrier is near enough to zero for the method's error to change the type", "first_layer": {"material": "Si", "cell": "four atoms", "unstrained_a_by_Vegards_law_A": 5.432, "mean_strain_in_plane_percent": 0.99, "strain_along_growth_axis_percent": -0.47, "mean_tensile_stress_in_plane_GPa": 2.2, "mean_bond_lengths_A": {"Si–Si": 2.364}, "band_gap_eV": {"HSE06": 1.056, "HSE06 with spin–orbit coupling": 1.052}, "HSE06_valleys_above_conduction_edge_eV": {"Δ": [-0.0, -0.0, 0.05], "X": [0.15, 0.15, 0.1], "L": [0.95, 0.95, 1.1, 1.1], "Γ": [2.07]}, "r2SCAN_splitting_of_top_two_valence_bands_eV": 0.118, "structure_before_relaxing": {"cell_A": [[3.879, 0.0, 0.0], [0.0, 5.486, 0.0], [0.0, 0.0, 3.818]], "symbols": ["Si", "Si", "Si", "Si"], "positions_A": [[0.0, 0.0, 0.955], [0.0, 1.372, 2.864], [1.94, 2.743, 2.864], [1.94, 4.114, 0.955]]}, "structure_after_relaxing": {"cell_A": [[3.879, 0.0, 0.0], [0.0, 5.486, 0.0], [0.0, 0.0, 3.823]], "symbols": ["Si", "Si", "Si", "Si"], "positions_A": [[0.0, -0.005, 0.956], [-0.0, 1.376, 2.867], [1.94, 2.738, 2.867], [1.94, 4.119, 0.956]]}}, "second_layer": {"material": "Si0.875Ge0.125", "cell": "one special quasirandom structure of 32 atoms", "unstrained_a_by_Vegards_law_A": 5.459, "mean_strain_in_plane_percent": 0.49, "strain_along_growth_axis_percent": -0.34, "mean_tensile_stress_in_plane_GPa": 1.2, "mean_bond_lengths_A": {"Ge–Ge": 2.436, "Si–Ge": 2.393, "Si–Si": 2.361}, "band_gap_eV": {"HSE06": 1.066, "HSE06 with spin–orbit coupling": 1.051}, "HSE06_valleys_above_conduction_edge_eV": {"Δ": [0.0, 0.0, 0.03], "X": [0.08, 0.12, 0.09], "L": [0.85, 0.84, 0.95, 0.94], "Γ": [2.06]}, "splitting_of_top_two_valence_bands_from_its_parents_under_this_strain_eV": 0.049, "small_cells_own_highest_level_above_the_valence_edge_eV": 0.006, "structure_before_relaxing": {"cell_A": [[7.758, 0.0, 0.0], [0.0, 10.972, 0.0], [0.0, 0.0, 7.697]], "symbols": ["Si", "Si", "Si", "Si", "Si", "Si", "Si", "Ge", "Si", "Si", "Si", "Si", "Si", "Ge", "Si", "Ge", "Si", "Si", "Si", "Si", "Si", "Si", "Si", "Si", "Si", "Si", "Si", "Si", "Si", "Si", "Ge", "Si"], "positions_A": [[0.0, 0.0, 0.962], [0.0, 1.372, 2.887], [1.94, 2.743, 2.887], [1.94, 4.114, 0.962], [0.0, 0.0, 4.811], [0.0, 1.372, 6.735], [1.94, 2.743, 6.735], [1.94, 4.114, 4.811], [0.0, 5.486, 0.962], [0.0, 6.858, 2.887], [1.94, 8.229, 2.887], [1.94, 9.6, 0.962], [0.0, 5.486, 4.811], [0.0, 6.858, 6.735], [1.94, 8.229, 6.735], [1.94, 9.6, 4.811], [3.879, 0.0, 0.962], [3.879, 1.372, 2.887], [5.819, 2.743, 2.887], [5.819, 4.114, 0.962], [3.879, 0.0, 4.811], [3.879, 1.372, 6.735], [5.819, 2.743, 6.735], [5.819, 4.114, 4.811], [3.879, 5.486, 0.962], [3.879, 6.858, 2.887], [5.819, 8.229, 2.887], [5.819, 9.6, 0.962], [3.879, 5.486, 4.811], [3.879, 6.858, 6.735], [5.819, 8.229, 6.735], [5.819, 9.6, 4.811]]}, "structure_after_relaxing": {"cell_A": [[7.758, 0.0, 0.0], [0.0, 10.972, 0.0], [0.0, 0.0, 7.694]], "symbols": ["Si", "Si", "Si", "Si", "Si", "Si", "Si", "Ge", "Si", "Si", "Si", "Si", "Si", "Ge", "Si", "Ge", "Si", "Si", "Si", "Si", "Si", "Si", "Si", "Si", "Si", "Si", "Si", "Si", "Si", "Si", "Ge", "Si"], "positions_A": [[-0.0, -0.004, 0.965], [-0.003, 1.379, 2.878], [1.943, 2.715, 2.861], [1.943, 4.105, 0.969], [-0.02, 0.022, 4.805], [-0.007, 1.374, 6.739], [1.939, 2.72, 6.755], [1.942, 4.107, 4.801], [-0.001, 5.452, 0.99], [-0.006, 6.86, 2.878], [1.94, 8.206, 2.862], [1.944, 9.606, 0.966], [-0.021, 5.478, 4.781], [0.018, 6.839, 6.739], [1.963, 8.226, 6.755], [1.944, 9.609, 4.804], [3.88, 0.001, 0.969], [3.883, 1.38, 2.878], [5.815, 2.742, 2.881], [5.815, 4.112, 0.965], [3.9, 0.028, 4.801], [3.887, 1.375, 6.739], [5.819, 2.746, 6.736], [5.815, 4.114, 4.805], [3.879, 5.473, 0.966], [3.885, 6.861, 2.878], [5.818, 8.232, 2.881], [5.816, 9.628, 0.99], [3.899, 5.498, 4.805], [3.862, 6.841, 6.739], [5.793, 8.253, 6.736], [5.816, 9.63, 4.781]]}}, "superlattice_before_relaxing": {"cell_A": [[7.758, 0.0, 0.0], [0.0, 10.972, 0.0], [0.0, 0.0, 30.68]], "symbols": ["Si", "Si", "Si", "Si", "Si", "Si", "Si", "Si", "Si", "Si", "Si", "Si", "Si", "Si", "Si", "Si", "Si", "Si", "Si", "Si", "Si", "Si", "Si", "Si", "Si", "Si", "Si", "Si", "Si", "Si", "Si", "Si", "Si", "Si", "Si", "Si", "Si", "Si", "Si", "Si", "Si", "Si", "Si", "Si", "Si", "Si", "Si", "Si", "Si", "Si", "Si", "Si", "Si", "Si", "Si", "Si", "Si", "Si", "Si", "Si", "Si", "Si", "Si", "Si", "Si", "Si", "Si", "Si", "Si", "Si", "Si", "Ge", "Si", "Si", "Si", "Si", "Si", "Ge", "Si", "Ge", "Si", "Si", "Si", "Si", "Si", "Si", "Si", "Si", "Si", "Si", "Si", "Si", "Si", "Si", "Ge", "Si", "Si", "Si", "Si", "Si", "Si", "Si", "Si", "Ge", "Si", "Si", "Si", "Si", "Si", "Ge", "Si", "Ge", "Si", "Si", "Si", "Si", "Si", "Si", "Si", "Si", "Si", "Si", "Si", "Si", "Si", "Si", "Ge", "Si"], "positions_A": [[0.0, 10.967, 0.956], [0.0, 1.376, 2.867], [1.94, 2.738, 2.867], [1.94, 4.119, 0.956], [0.0, 10.967, 4.779], [0.0, 1.376, 6.69], [1.94, 2.738, 6.69], [1.94, 4.119, 4.779], [0.0, 10.967, 8.602], [0.0, 1.376, 10.513], [1.94, 2.738, 10.513], [1.94, 4.119, 8.602], [0.0, 10.967, 12.425], [0.0, 1.376, 14.336], [1.94, 2.738, 14.336], [1.94, 4.119, 12.425], [0.0, 5.481, 0.956], [0.0, 6.862, 2.867], [1.94, 8.224, 2.867], [1.94, 9.605, 0.956], [0.0, 5.481, 4.779], [0.0, 6.862, 6.69], [1.94, 8.224, 6.69], [1.94, 9.605, 4.779], [0.0, 5.481, 8.602], [0.0, 6.862, 10.513], [1.94, 8.224, 10.513], [1.94, 9.605, 8.602], [0.0, 5.481, 12.425], [0.0, 6.862, 14.336], [1.94, 8.224, 14.336], [1.94, 9.605, 12.425], [3.879, 10.967, 0.956], [3.879, 1.376, 2.867], [5.819, 2.738, 2.867], [5.819, 4.119, 0.956], [3.879, 10.967, 4.779], [3.879, 1.376, 6.69], [5.819, 2.738, 6.69], [5.819, 4.119, 4.779], [3.879, 10.967, 8.602], [3.879, 1.376, 10.513], [5.819, 2.738, 10.513], [5.819, 4.119, 8.602], [3.879, 10.967, 12.425], [3.879, 1.376, 14.336], [5.819, 2.738, 14.336], [5.819, 4.119, 12.425], [3.879, 5.481, 0.956], [3.879, 6.862, 2.867], [5.819, 8.224, 2.867], [5.819, 9.605, 0.956], [3.879, 5.481, 4.779], [3.879, 6.862, 6.69], [5.819, 8.224, 6.69], [5.819, 9.605, 4.779], [3.879, 5.481, 8.602], [3.879, 6.862, 10.513], [5.819, 8.224, 10.513], [5.819, 9.605, 8.602], [3.879, 5.481, 12.425], [3.879, 6.862, 14.336], [5.819, 8.224, 14.336], [5.819, 9.605, 12.425], [7.758, 10.968, 16.257], [7.755, 1.379, 18.17], [1.943, 2.715, 18.153], [1.943, 4.105, 16.261], [7.739, 0.022, 20.097], [7.751, 1.374, 22.031], [1.939, 2.72, 22.047], [1.942, 4.107, 20.093], [7.757, 5.452, 16.282], [7.752, 6.86, 18.17], [1.94, 8.206, 18.154], [1.944, 9.606, 16.258], [7.738, 5.478, 20.073], [0.018, 6.839, 22.031], [1.963, 8.226, 22.047], [1.944, 9.609, 20.096], [3.88, 0.001, 16.261], [3.883, 1.38, 18.17], [5.815, 2.742, 18.173], [5.815, 4.112, 16.257], [3.9, 0.028, 20.093], [3.887, 1.375, 22.031], [5.819, 2.746, 22.028], [5.815, 4.114, 20.097], [3.879, 5.473, 16.258], [3.885, 6.861, 18.17], [5.818, 8.232, 18.173], [5.816, 9.628, 16.282], [3.899, 5.498, 20.097], [3.862, 6.841, 22.031], [5.793, 8.253, 22.028], [5.816, 9.63, 20.073], [7.758, 10.968, 23.951], [7.755, 1.379, 25.864], [1.943, 2.715, 25.847], [1.943, 4.105, 23.954], [7.739, 0.022, 27.791], [7.751, 1.374, 29.725], [1.939, 2.72, 29.741], [1.942, 4.107, 27.787], [7.757, 5.452, 23.976], [7.752, 6.86, 25.864], [1.94, 8.206, 25.848], [1.944, 9.606, 23.952], [7.738, 5.478, 27.767], [0.018, 6.839, 29.725], [1.963, 8.226, 29.741], [1.944, 9.609, 27.79], [3.88, 0.001, 23.955], [3.883, 1.38, 25.864], [5.815, 2.742, 25.867], [5.815, 4.112, 23.951], [3.9, 0.028, 27.787], [3.887, 1.375, 29.725], [5.819, 2.746, 29.722], [5.815, 4.114, 27.791], [3.879, 5.473, 23.952], [3.885, 6.861, 25.864], [5.818, 8.232, 25.867], [5.816, 9.628, 23.975], [3.899, 5.498, 27.79], [3.862, 6.841, 29.725], [5.793, 8.253, 29.721], [5.816, 9.63, 27.766]]}, "superlattice_after_relaxing": {"cell_A": [[7.758, 0.0, 0.0], [0.0, 10.972, 0.0], [0.0, 0.0, 30.68]], "symbols": ["Si", "Si", "Si", "Si", "Si", "Si", "Si", "Si", "Si", "Si", "Si", "Si", "Si", "Si", "Si", "Si", "Si", "Si", "Si", "Si", "Si", "Si", "Si", "Si", "Si", "Si", "Si", "Si", "Si", "Si", "Si", "Si", "Si", "Si", "Si", "Si", "Si", "Si", "Si", "Si", "Si", "Si", "Si", "Si", "Si", "Si", "Si", "Si", "Si", "Si", "Si", "Si", "Si", "Si", "Si", "Si", "Si", "Si", "Si", "Si", "Si", "Si", "Si", "Si", "Si", "Si", "Si", "Si", "Si", "Si", "Si", "Ge", "Si", "Si", "Si", "Si", "Si", "Ge", "Si", "Ge", "Si", "Si", "Si", "Si", "Si", "Si", "Si", "Si", "Si", "Si", "Si", "Si", "Si", "Si", "Ge", "Si", "Si", "Si", "Si", "Si", "Si", "Si", "Si", "Ge", "Si", "Si", "Si", "Si", "Si", "Ge", "Si", "Ge", "Si", "Si", "Si", "Si", "Si", "Si", "Si", "Si", "Si", "Si", "Si", "Si", "Si", "Si", "Ge", "Si"], "positions_A": [[0.002, 10.972, 0.957], [0.003, 1.376, 2.873], [1.941, 2.736, 2.887], [1.943, 4.101, 0.97], [-0.0, 10.963, 4.783], [0.0, 1.374, 6.694], [1.94, 2.737, 6.697], [1.939, 4.122, 4.79], [0.0, 10.966, 8.607], [0.0, 1.375, 10.519], [1.94, 2.736, 10.518], [1.94, 4.117, 8.608], [0.0, 10.966, 12.431], [0.002, 1.375, 14.345], [1.94, 2.739, 14.338], [1.94, 4.117, 12.427], [0.002, 5.451, 0.989], [0.002, 6.86, 2.877], [1.94, 8.224, 2.872], [1.944, 9.61, 0.963], [-0.0, 5.483, 4.79], [-0.0, 6.861, 6.701], [1.94, 8.222, 6.698], [1.939, 9.601, 4.786], [0.0, 5.478, 8.61], [-0.0, 6.86, 10.52], [1.94, 8.222, 10.518], [1.94, 9.604, 8.608], [0.0, 5.478, 12.429], [0.001, 6.861, 14.338], [1.939, 8.224, 14.338], [1.94, 9.605, 12.428], [3.878, 10.981, 0.965], [3.876, 1.377, 2.882], [5.817, 2.732, 2.874], [5.814, 4.111, 0.962], [3.88, 10.961, 4.787], [3.879, 1.374, 6.696], [5.819, 2.737, 6.694], [5.819, 4.119, 4.783], [3.88, 10.966, 8.608], [3.88, 1.375, 10.519], [5.819, 2.737, 10.519], [5.819, 4.117, 8.607], [3.879, 10.966, 12.431], [3.878, 1.374, 14.343], [5.819, 2.734, 14.343], [5.819, 4.116, 12.432], [3.876, 5.472, 0.958], [3.878, 6.86, 2.867], [5.819, 8.221, 2.878], [5.815, 9.632, 0.994], [3.88, 5.482, 4.783], [3.88, 6.861, 6.696], [5.819, 8.222, 6.701], [5.819, 9.6, 4.79], [3.879, 5.479, 8.608], [3.88, 6.86, 10.52], [5.819, 8.223, 10.519], [5.819, 9.604, 8.61], [3.879, 5.479, 12.431], [3.878, 6.861, 14.343], [5.819, 8.22, 14.337], [5.819, 9.604, 12.429], [7.756, 10.963, 16.256], [7.752, 1.379, 18.164], [1.941, 2.717, 18.133], [1.939, 4.122, 16.247], [7.738, 0.027, 20.093], [7.751, 1.376, 22.028], [1.939, 2.721, 22.041], [1.943, 4.103, 20.082], [7.756, 5.482, 16.249], [7.75, 6.862, 18.16], [1.94, 8.206, 18.149], [1.939, 9.602, 16.251], [7.738, 5.476, 20.061], [0.019, 6.84, 22.02], [1.964, 8.229, 22.04], [1.944, 9.613, 20.089], [3.882, -0.012, 16.252], [3.886, 1.38, 18.155], [5.817, 2.748, 18.165], [5.819, 4.121, 16.251], [3.9, 0.035, 20.085], [3.887, 1.377, 22.026], [5.819, 2.748, 22.024], [5.814, 4.113, 20.093], [3.882, 5.481, 16.257], [3.887, 6.863, 18.17], [5.818, 8.236, 18.162], [5.82, 9.602, 16.244], [3.899, 5.498, 20.093], [3.861, 6.842, 22.025], [5.792, 8.256, 22.017], [5.815, 9.636, 20.061], [7.758, 10.97, 23.946], [7.755, 1.381, 25.858], [1.943, 2.717, 25.842], [1.942, 4.107, 23.949], [7.738, 0.024, 27.784], [7.749, 1.376, 29.717], [1.939, 2.719, 29.74], [1.942, 4.108, 27.785], [7.757, 5.454, 23.968], [7.752, 6.862, 25.858], [1.94, 8.208, 25.843], [1.944, 9.607, 23.946], [7.737, 5.481, 27.762], [0.017, 6.84, 29.723], [1.964, 8.226, 29.74], [1.943, 9.61, 27.788], [3.88, 0.003, 23.949], [3.883, 1.382, 25.858], [5.815, 2.743, 25.861], [5.815, 4.115, 23.946], [3.9, 0.03, 27.781], [3.888, 1.377, 29.719], [5.819, 2.75, 29.715], [5.815, 4.116, 27.784], [3.879, 5.475, 23.946], [3.885, 6.863, 25.858], [5.818, 8.234, 25.86], [5.816, 9.63, 23.968], [3.899, 5.501, 27.783], [3.862, 6.841, 29.718], [5.791, 8.258, 29.721], [5.815, 9.631, 27.761]]}, "run_times": ["r²SCAN+rVV10 relaxation of a strained layer in VASP, 2 runs (4 to 32 atoms): 63 to 786 s each on 16 vCPUs (AMD EPYC, Intel Xeon).", "r²SCAN and HSE06 levels of a strained layer in VASP, 2 runs (4 to 32 atoms): 29 to 720 s each on 16 vCPUs (AMD EPYC).", "r²SCAN levels of a strained layer, without and with spin–orbit coupling, in VASP, 2 runs (4 to 32 atoms): 26 to 434 s each on 16 vCPUs (AMD EPYC).", "r²SCAN relaxation of the superlattice in VASP (128 atoms): 616 s on 60 vCPUs (AMD EPYC)."]}